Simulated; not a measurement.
{"formula": "Sc3PdGaAl2Ge2", "space_group": "Amm2", "property": "optical response and colour of a metal", "method": {"name": "r²SCAN", "program": "dft", "known_error": "In our tests on 21 metals, its reflectance near 633 nm missed the measured one by 4 percentage points in the median, but by 19 to 28 in copper, TiN and AuAl₂, and in an earlier test by 38 in VN."}, "notes": ["The spectrum is that of independent particles, without local fields or spin–orbit coupling. The free electrons' damping isn't calculated, but taken as 0.1 eV. The transitions between bands are smeared by 0.1 eV, and their lifetimes, which would smooth peaks and dips, are left out.", "A reflectance is a flat surface's at normal incidence, and the colour is that of its mirror reflection in daylight. They and ε are means over polarisations. The film is free-standing and has that mean ε, and the sunlight is AM1.5G. The sphere is far smaller than the wavelength, and a value for a range is a mean over photon energy. The dip is the lowest clear local minimum from 390 to 750 nm, and its place is only rough.", "The lowest plasmon is taken as the first energy at which ε₁ rises through zero with an ε₂ under 2, or under 5 if that zero is sharp. The strongest peak of energy loss can lie far higher. Over 8 eV ε₁ often grazes zero, so the plasmon can be many eV wide, and another zero could have counted. Its energy hasn't been tested against measurement."], "structure": {"cell": {"a": 4.065, "b": 11.502, "c": 6.71}, "sites": [["Sc", "2a", 0, 0, 0], ["Sc", "4d", 0, 0.2074, 0.3691], ["Pd", "2a", 0, 0, 0.5846], ["Ga", "2b", 0.5, 0, 0.3382], ["Al", "4e", 0.5, 0.1188, 0.7013], ["Ge", "4e", 0.5, 0.1691, 0.0775]], "relaxed_in": "r²SCAN", "starting_structure": "a calculated one from the Open Quantum Materials Database"}, "values": {"unscreened_plasma_energy_of_free_electrons_eV": 3.03, "least_unscreened_plasma_energy_over_polarisations_eV": 2.56, "polarisation_of_plasmon_and_onset": "along b", "lowest_plasmon_eV": 15.73, "interband_onset_eV": null, "reflectance_percent": {"450 nm": 50, "550 nm": 51, "633 nm": 51, "650 nm": 51}, "permittivity_at_633_nm": {"ε1": 8.3, "ε2": 22}, "dip_in_reflectance": {"wavelength_nm": 390, "reflectance_percent": 46}, "interband_ε2": {"0.5 eV": 43, "0.75 eV": 15, "1 eV": 24, "1.25 eV": 24, "1.5 eV": 23, "2 eV": 22, "3 eV": 16, "5 eV": 9.7}, "colour_CIELAB": {"L*": 77, "a*": -1, "b*": 1, "C*": 2}, "sunlight_absorbed_by_an_opaque_piece_percent": 48, "daylight_through_a_10_nm_film_percent": 20, "width_of_hyperbolic_range_eV": 0.0, "absorption_of_a_small_sphere_in_water_um2_per_um3": {"400 to 700 nm": 12, "700 to 1350 nm": 4.4}, "mean_interband_ε2_from_800_to_2500_nm": 23}, "ground_state": {"method": "r²SCAN", "program": "dft", "energy_above_hull_meV_per_atom": 6, "magnetic_order": "none"}, "notes_on_the_results": {"notes": ["The free electrons' plasma energy is 3.03 eV (2.6 along a, 3.3 along b and 3.2 along c). The plasmon is given for light polarised along b, where the crystal conducts best. That polarisation's ε₁ first rises through zero at 0.79 eV, but with an ε₂ of 15 that is too damped to count as a plasmon. The lowest zero that is sharp, or has little loss, is the plasmon at 15.73 eV.", "Up to 8 eV, the mean ε₂ of the transitions between bands has a local peak of 26 at 1.2 eV. For light polarised along b, the ε₂ of the transitions between bands is already over 1 at 0.3 eV, the lowest energy that is looked at, so no onset is given. A clear window, in which it stays under 1 just above the plasmon, is looked for only where the plasmon lies under 5 eV.", "At 633 nm, depending on the polarisation, it reflects 53% along a, 50% along b and 50% along c, a contrast of 4 points by the unrounded values.", "The absorption of a small sphere of it in water has no strong, clear peak between 0.5 and 5 eV, but rises to 55 μm² per μm³ by 5 eV. The sphere's plasmon needs ε₁ near −3.5 and a small ε₂.", "From 3.52 eV to 3.91 eV, ε₁ is negative for one polarisation and positive for another, and that is the widest of several such stretches. But to count as hyperbolic it has to be larger in size than ε₂ in both, and no such range is 0.05 eV wide. Within that stretch it comes nearest at 3.73 eV, where ε is 2.5 + 16i along a, −1.8 + 18i along b and −2.8 + 18i along c."]}, "run_times": {"this_property": ["r²SCAN single point with independent-particle optics (9 atoms, 384 k-points, 192-point k-mesh for the optics, 118 bands, k·p interpolation between the k-points): 1.8 min on 4 vCPUs (AMD EPYC)."]}}